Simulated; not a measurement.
{"formula": "Li5Fe2(CO3)2(PO4)2", "space_group": "P1", "property": "refractive index and optical absorption", "method": {"name": "r²SCAN+U by independent particles, moved to HSE06's gap, without excitons, local fields, phonons or spin–orbit coupling", "program": "dft", "known_error": "We have no test on magnets, and in our tests on 54 other crystals with direct gaps over 1.2 eV, it missed the refractive index measured below the gap by 3% on average."}, "notes": ["In a magnet one shift for all transitions is crude, and those within an ion's own shell, which colour many such crystals, are missing.", "The onsets share the error of HSE06's gap. In our tests on 44 magnetic insulators of 3d metals, HSE06 missed the measured gap, mostly an edge of absorption, by 0.7 eV on average, and was usually too wide.", "The remaining notes are on the crystal's structure and ground state.", "In our tests on oxides, the gap in r²SCAN with a U missed measured ones by 0.5 eV on average, and was about as often too wide as too narrow.", "r²SCAN+U can choose the wrong magnetic order, or give one to a crystal that really has none."], "caution": "Some of these results are doubtful; see the notes after them.", "structure": {"cell": {"a": 5.007, "b": 6.312, "c": 8.422, "alpha": 94.47, "beta": 94.69, "gamma": 94.29}, "sites": [["Li", "1a", 0, 0, 0], ["Li", "1a", 0.05, 0.6891, 0.6537], ["Li", "1a", 0.542, 0.8925, 0.4985], ["Li", "1a", 0.596, 0.4028, 0.5377], ["Li", "1a", 0.8945, 0.4636, 0.9907], ["Fe", "1a", 0.073, 0.188, 0.4057], ["Fe", "1a", 0.453, 0.7001, 0.093], ["C", "1a", 0.0123, 0.2034, 0.6987], ["C", "1a", 0.5746, 0.7105, 0.7969], ["P", "1a", 0.5425, 0.203, 0.1724], ["P", "1a", 0.9732, 0.6845, 0.336], ["O", "1a", -0.0046, 0.4995, 0.4477], ["O", "1a", 0.079, 0.6245, 0.1764], ["O", "1a", 0.1477, 0.8768, 0.4311], ["O", "1a", 0.243, 0.2368, 0.6436], ["O", "1a", 0.3272, 0.6995, 0.8227], ["O", "1a", 0.3709, 0.0109, 0.0889], ["O", "1a", 0.434, 0.2586, 0.3376], ["O", "1a", 0.5436, 0.3909, 0.0702], ["O", "1a", 0.6506, 0.6876, 0.6542], ["O", "1a", 0.6815, 0.7411, 0.32], ["O", "1a", 0.7562, 0.7401, 0.917], ["O", "1a", 0.8126, 0.1525, 0.5855], ["O", "1a", 0.8403, 0.1464, 0.2037], ["O", "1a", 0.9714, 0.2196, 0.8437]], "relaxed_in": "r²SCAN+U (U = 2.5 eV on Fe)", "starting_structure": "a calculated one from the Alexandria database"}, "values": {"refractive_index_at_long_wavelengths": 1.7, "electronic_permittivity": 2.88, "refractive_index_at_589_nm": 1.73, "refractive_index_at_589_nm_by_polarisation": {"nearly perpendicular to the ac plane": 1.66, "at 15° from a": 1.73, "at 10° from c": 1.79}, "birefringence_at_long_wavelengths": 0.104, "birefringence_at_589_nm": 0.123, "abbe_number": null, "onset_of_direct_absorption_at_1_per_μm_eV": 3.28, "onset_above_band_gap_eV": 2.14, "onset_of_direct_absorption_at_10_per_μm_eV": 4.22, "direct_absorption_at_589_nm_per_μm": 0.096, "efficiency_of_an_ideal_solar_cell_0.5_μm_thick_by_direct_absorption_percent": 3.4}, "ground_state": {"method": "r²SCAN+U", "program": "dft", "energy_above_hull_meV_per_atom": 39, "magnetic_order": "antiferromagnetic"}, "notes_on_the_results": {"notes": ["Every transition is moved up by 0.51 eV, which makes the least direct gap 1.22 eV, as in HSE06. The band gap in HSE06 is 1.14 eV, and without phonons nothing is absorbed between the two.", "The transition across r²SCAN+U's least direct gap is forbidden or nearly so: its Kane energy 2|p|²/m is under 0.01 eV. No transition at that point up to 3.0 eV higher has a mean Kane energy of 1 eV.", "Direct absorption that is under 1 per μm, but can still matter in a thick piece, begins at the least direct gap of 1.22 eV.", "Some polarisation reaches 1 per μm at 1.22 eV, and each has done so by 2.82 eV. But they don't all reach it at once until 3.52 eV.", "Up to 8 eV, the mean ε₂, smoothed by 0.1 eV, has peaks of 0.51 at 3.6 eV, 1.5 at 4.4 eV and 0.67 at 6.4 eV.", "Light of 589 nm lies above the direct gap, so the index there is the real part of a complex one, which we haven't tested and which can change fast with the wavelength. The mean index rises by 0.0261 from 656 to 486 nm, for an Abbe number of 27.9, which doesn't count, since the crystal absorbs at or near those wavelengths.", "Sunlight (AM1.5G) offers 42.9 mA/cm² above the band gap of 1.14 eV, of which a film 500 nm thick on a mirror, with no reflection at its front, absorbs 4.7 by direct transitions. With only the radiative loss of a perfect absorber with that gap, a film's efficiency would be 3.4%."]}, "run_times": {"this_property": ["HSE06 single point with band energies, 2 runs (50 atoms, 16 k-points, bands at 4 k-points, spin-polarised): 4.5 to 4.8 min each on 32 vCPUs (Intel Xeon).", "PBEsol+U single point, 2 runs (50 atoms, 6 k-points, spin-polarised): 29 to 65 s each on 4 vCPUs (Intel Xeon).", "PBEsol+U search for the lowest filling of the orbitals (50 atoms, 6 k-points, spin-polarised, light settings): 64 s on 4 vCPUs (Intel Xeon).", "r²SCAN+U single point with independent-particle optics (50 atoms, 84 k-points, 42-point k-mesh for the optics, 294 bands, k·p interpolation between the k-points, spin-polarised): 7.5 min on 16 vCPUs (Intel Xeon).", "r²SCAN+U single point with independent-particle optics (50 atoms, 84 k-points, 1 k-point for the optics, 81 empty bands, spin-polarised): 13 min on 16 vCPUs (Intel Xeon).", "Together these used 11 vCPU-hours."]}}